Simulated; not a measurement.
{"series": "Guests making the same hops into vacancies of amorphous TiN, in which only the guest changes", "guest": "Ta", "host": "amorphous TiN", "what": "One Ta atom on a site of Ti, hopping into a vacancy of that site's element beside it. A real glass needn't diffuse by vacancies, which can close up, above all when it's warm.", "method": "Plane-wave PAW DFT in our DFT code, in neutral cells at the host's own lattice, with a Gaussian smearing of 0.1 eV and no vibrational terms. r²SCAN relaxed the atoms to about 0.025 eV/Å, and ran climbing-image elastic bands to 0.06, at the one k-point (¼, ¼, ¼) and without the program's default test that a top has only one unstable direction. Its energies are single points with a search for lower electronic states, on a shifted 2×2×2 mesh, with a smooth cutoff centred on 510 eV, and are extrapolated to no smearing. PBEsol and RPBE have the same structures, scaled to the host's volume in that functional, with no relaxation or search of their own, so a very low barrier can come out negative. They start from r²SCAN's state, or for a foreign guest from V to Ni afresh, with a moment on it.", "search": "The learned potential PET-MAD-S 1.6 tried 16 random vacancies, each with up to three of its nearest like atoms. 15 stayed open at both ends of a hop with a barrier, and each took its easiest such hop. r²SCAN ran 8 of them for the host's own atom, and these are among those that it confirmed. So they aren't a fair sample of all its sites, and probably favour that atom over a guest. A guest starts from that atom's band. The potential also relaxed three bowed paths for it, and r²SCAN ran the lowest that went another way, if that was about as low. Other neighbours' hops, and the vacancy's way back round the guest, weren't tried.", "definitions": "The substitution energy is that of exchanging a host atom for the guest, with both elements as reservoirs. It and the binding count from any lower state to which the host relaxed once its atom was put back (host_settled_by_eV). A vacancy's formation energy is against its own element too. The binding is positive where the guest makes the vacancy cheaper to form. The barrier is the path's top over its start. The activation over the host's own atom is the guest's barrier, less that atom's on the same hop and less the binding. An element's reference is its crystal, relaxed in each functional: body-centred cubic Ta; hexagonal close-packed Ti. A rate is (kT/h) exp(−barrier/kT), with that prefactor assumed, for a guest that is already at the start. It ignores the hop back, and so is no rate of diffusion. Neighbours lie within 0.45 Å of the sum of the two covalent radii. Charges and volumes are Bader's, and are null where the program warned of unstable basins at or beside the guest, and for Be, whose charges proved erratic. Moments are Hirshfeld's, and in a host that is otherwise no magnet a small one on the cell alone may be an artefact. atoms_near lists those within 3.6 Å of the guest, by their x, y and z from it in Å. band is at the one k-point, and gives each image's distance of the guest from its start in Å, and its energy in eV. Of the other bands, an unfinished one was usually stopped as too high, so its top is no saddle, and one to no well ends under 0.05 eV below its top. band's_warnings are the program's own codes. estimated_change_at_a_relaxed_volume_eV comes from the pressures and the bulk modulus, and isn't included in any value.", "lab_check": "This sort of host hasn't been checked. In metallic glasses, changes between guests in the main method's mean activation over the host's own atom missed those in measured activation energies of diffusion by 105% of their size.", "known_errors": "Sites differ, and one guest's barriers in one host scatter by a median 60% of their mean. A missed path leaves a barrier too high. Twice as many bowed paths from another seed moved 48 barriers by a mean of 0.000 eV (0.0% of their mean size). Going from the one k-point to the mesh moved 1309 barriers of voids and vacancies by a mean of 0.05 eV (5% of their mean size), and a 3×3×3 mesh then moved 16 voids' barriers by a mean of 0.02 eV (1% of their mean size). VASP's r²SCAN, on the same structures, differed from 23 barriers by a mean of 0.005 eV (0.5% of their mean size). The test of a top's order left 13 voids' barriers unchanged, 12 of them in metallic glasses. Three more, in trial cells of nitrides, gave no comparison, as the repeat found a lower start. No larger cell was tried.", "the_host": {"cells": "2 periodic cells with no surface, chosen from four or five for a low energy and no strong Bragg peak, though so small a cell can be partly ordered or demixed. Learned potentials quenched them from the melt (PET-MAD-S 1.6 at about 700 and 2000 K/ps), with springs to keep hot anions from pairing. The learned PET-MAD-S 1.6 annealed each briefly and kept whichever of 340 or more local disturbances, swaps of unlike atoms among them, lowered it, and r²SCAN relaxed it to about zero stress. Such a glass can still settle further, and a deposited film can be more porous, less pure or crystalline.", "atoms_in_a_cell": {"N": 60, "Ti": 60}, "in_r²SCAN_without_spin": {"density_g_cm3": 4.77, "one_cell's_rough_bulk_modulus_GPa": 200, "states_at_the_Fermi_level_per_eV_and_atom": 0.4, "mean_Bader_charges_e": {"N": -1.73, "Ti": 1.73}}}, "over_the_hops": {"on_Ti_sites": {"substitution_energy_eV": {"count": 4, "mean": {"r²SCAN": 1.09, "PBEsol": 0.98, "RPBE": 0.98}, "r²SCAN's_range": [1.0, 1.26], "r²SCAN's_standard_error": 0.06, "methods'_agreement_beyond_0.05_eV": {"on_each_member's_sign": {"agree": 4, "disagree": 0}, "on_each_pair's_order": {"agree": 3, "disagree": 0, "too_close_to_tell": 3}}}, "binding_to_the_vacancy_eV": {"count": 3, "mean": {"r²SCAN": 0.05, "PBEsol": 0.06, "RPBE": 0.05}, "r²SCAN's_range": [-0.03, 0.14], "r²SCAN's_standard_error": 0.05, "methods'_agreement_beyond_0.05_eV": {"on_each_member's_sign": {"agree": 1, "disagree": 0, "too_close_to_tell": 2}, "on_each_pair's_order": {"agree": 3, "disagree": 0}}}, "barrier_eV": {"count": 4, "mean": {"r²SCAN": 2.06, "PBEsol": 2.1, "RPBE": 1.87}, "r²SCAN's_range": [1.49, 3.36], "r²SCAN's_standard_error": 0.44, "methods'_agreement_beyond_0.05_eV": {"on_each_member's_sign": {"agree": 4, "disagree": 0}, "on_each_pair's_order": {"agree": 5, "disagree": 0, "too_close_to_tell": 1}}}, "activation_over_the_host's_own_atom_eV": {"count": 3, "mean": {"r²SCAN": 0.52, "PBEsol": 0.55, "RPBE": 0.53}, "r²SCAN's_range": [0.36, 0.68], "r²SCAN's_standard_error": 0.09, "methods'_agreement_beyond_0.05_eV": {"on_each_member's_sign": {"agree": 3, "disagree": 0}, "on_each_pair's_order": {"agree": 3, "disagree": 0}}}}}, "hops": [{"hop": 1, "cell": 1, "between_sites_of": "Ti", "barrier_eV": {"r²SCAN": 1.5, "PBEsol": 1.59, "RPBE": 1.41}, "end_over_start_eV": {"r²SCAN": 0.68, "PBEsol": 0.75, "RPBE": 0.68}, "substitution_energy_eV": {"r²SCAN": 1.06, "PBEsol": 0.9, "RPBE": 0.93}, "binding_to_the_vacancy_eV": {"r²SCAN": 0.04, "PBEsol": 0.08, "RPBE": 0.04}, "activation_over_the_host's_own_atom_eV": {"r²SCAN": 0.52, "PBEsol": 0.56, "RPBE": 0.56}, "barrier_of_the_host's_own_atom_eV": {"r²SCAN": 0.94, "PBEsol": 0.95, "RPBE": 0.81}, "log10_of_the_hop's_rate_per_s": {"100 °C": {"r²SCAN": -7.4, "PBEsol": -8.6, "RPBE": -6.1, "spread": 2.5}, "400 °C": {"r²SCAN": 1.9, "PBEsol": 1.2, "RPBE": 2.6, "spread": 1.4}}, "in_r²SCAN": {"with_no_vacancy": {"distance_from_the_site_Å": 0.1, "neighbours": {"N": {"count": 6, "shortest_Å": 2.05, "mean_Å": 2.16}, "Ti": {"count": 11, "shortest_Å": 2.67, "mean_Å": 3.23}}, "charge_e": 2.22, "volume_Å³": 11.3, "moment_μB": 0.0}, "at_the_start": {"neighbours": {"N": {"count": 6, "shortest_Å": 2.06, "mean_Å": 2.17}, "Ti": {"count": 9, "shortest_Å": 2.7, "mean_Å": 3.18}}, "charge_e": 2.31, "volume_Å³": 11.3, "moment_μB": 0.0, "atoms_near": "N -2.05 -0.04 -0.17; N 1.49 -0.73 1.24; N 0.05 1.96 -0.68; N 1.10 -0.51 -1.72; N -0.59 -2.26 -0.01; N -0.18 1.32 1.95; Ti -1.83 1.89 0.61; Ti 0.28 -0.41 2.93; Ti 2.85 -0.82 -0.34; Ti 0.14 -2.43 -1.86; Ti 1.14 -2.73 0.91; Ti 0.55 3.01 1.07; Ti -2.44 -2.19 -0.78; N 3.18 1.20 -0.48; Ti 2.25 1.05 -2.42"}, "at_the_top": {"neighbours": {"N": {"count": 6, "shortest_Å": 1.97, "mean_Å": 2.33}, "Ti": {"count": 10, "shortest_Å": 2.81, "mean_Å": 3.27}}, "charge_e": 2.09, "volume_Å³": 13.1, "moment_μB": 0.0, "atoms_near": "N 0.22 1.93 0.30; N 1.57 -0.66 -1.04; N -1.76 -0.22 0.90; N -0.31 -2.47 0.79; N -1.45 0.71 -2.14; N 1.65 -0.78 2.06; Ti -1.49 1.63 1.73; Ti 0.41 -2.62 -1.08; Ti -2.96 0.35 -0.79; Ti -2.14 -2.40 0.08; Ti 3.07 -0.89 0.55; Ti -0.88 -1.07 -2.98; Ti 2.75 0.91 -1.68; N -0.03 1.40 3.16; N -2.63 2.26 0.08; Ti 1.38 -2.77 1.77"}, "moving_most_across_the_top": "the guest", "at_the_end": {"neighbours": {"N": {"count": 4, "shortest_Å": 2.01, "mean_Å": 2.11}, "Ti": {"count": 11, "shortest_Å": 2.69, "mean_Å": 3.17}}, "charge_e": 1.51, "volume_Å³": 15.0, "moment_μB": 0.0}, "jump_Å": 2.6, "neighbours_left_behind": 9, "other_atoms_that_moved_over_1_Å": [], "band": [[0.0, 0.0], [0.3, 0.29], [1.0, 1.56], [1.5, 0.52], [1.8, 0.26], [2.2, 0.8], [2.6, 0.76]], "band's_warnings": ["neb_end_point"], "moved_with_spin": false, "rise_in_the_cell's_pressure_from_start_to_top_GPa": 0.11, "estimated_change_at_a_relaxed_volume_eV": {"barrier": 0.0}}}, {"hop": 2, "cell": 1, "between_sites_of": "Ti", "barrier_eV": {"r²SCAN": 1.88, "PBEsol": 1.96, "RPBE": 1.57}, "end_over_start_eV": {"r²SCAN": -0.03, "PBEsol": -0.09, "RPBE": -0.19}, "substitution_energy_eV": {"r²SCAN": 1.0, "PBEsol": 0.93, "RPBE": 0.93}, "binding_to_the_vacancy_eV": {"r²SCAN": 0.14, "PBEsol": 0.16, "RPBE": 0.14}, "activation_over_the_host's_own_atom_eV": {"r²SCAN": 0.68, "PBEsol": 0.65, "RPBE": 0.63}, "barrier_of_the_host's_own_atom_eV": {"r²SCAN": 1.05, "PBEsol": 1.15, "RPBE": 0.8}, "vacancy's_formation_energy_with_no_guest_eV": {"r²SCAN": 2.95, "PBEsol": 3.41, "RPBE": 2.58}, "log10_of_the_hop's_rate_per_s": {"100 °C": {"r²SCAN": -12.4, "PBEsol": -13.6, "RPBE": -8.3, "spread": 5.3}, "400 °C": {"r²SCAN": -0.9, "PBEsol": -1.5, "RPBE": 1.4, "spread": 2.9}}, "in_r²SCAN": {"with_no_vacancy": {"distance_from_the_site_Å": 0.1, "neighbours": {"N": {"count": 5, "shortest_Å": 2.07, "mean_Å": 2.21}, "Ti": {"count": 12, "shortest_Å": 2.81, "mean_Å": 3.16}}, "charge_e": 1.53, "volume_Å³": 14.7, "moment_μB": 0.0}, "at_the_start": {"neighbours": {"N": {"count": 5, "shortest_Å": 2.03, "mean_Å": 2.21}, "Ti": {"count": 10, "shortest_Å": 2.83, "mean_Å": 3.14}}, "charge_e": 1.72, "volume_Å³": 14.4, "moment_μB": 0.0, "atoms_near": "N 1.18 1.38 -0.92; N -0.28 -1.17 -1.69; N 0.62 -1.65 1.29; N -1.48 1.53 0.65; N -2.09 -1.31 0.48; Ti -0.53 -2.78 -0.21; Ti -0.63 1.41 2.52; Ti -1.24 -1.54 2.25; Ti 2.54 -1.57 0.54; Ti 2.38 1.74 0.98; Ti -2.96 0.36 0.99; Ti 0.30 0.29 -3.15; Ti 2.93 0.47 -1.45; Ti 1.53 -0.64 2.96; Ti 1.33 -2.30 -2.22"}, "at_the_top": {"neighbours": {"N": {"count": 4, "shortest_Å": 1.92, "mean_Å": 2.17}, "Ti": {"count": 8, "shortest_Å": 2.93, "mean_Å": 3.26}}, "charge_e": 1.87, "volume_Å³": 16.3, "moment_μB": 0.0, "atoms_near": "N 1.91 -0.24 0.03; N -1.06 0.35 1.60; N -0.61 0.04 -1.87; N 0.35 -2.66 -0.95; Ti 1.00 -1.32 -2.42; Ti 2.32 1.85 -0.31; Ti -2.55 -0.30 -1.59; Ti -2.46 -1.04 1.77; Ti -0.09 0.08 3.38; N 0.85 2.74 -1.82; N -1.12 3.14 0.73; Ti 0.24 1.51 -3.10; N -1.72 -2.76 1.30; Ti 2.97 0.40 1.86; Ti -1.70 2.17 2.28"}, "moving_most_across_the_top": "the guest", "at_the_end": {"neighbours": {"N": {"count": 5, "shortest_Å": 2.03, "mean_Å": 2.12}, "Ti": {"count": 11, "shortest_Å": 2.72, "mean_Å": 3.28}}, "charge_e": 2.06, "volume_Å³": 13.1, "moment_μB": 0.0}, "jump_Å": 2.72, "neighbours_left_behind": 9, "other_atoms_that_moved_over_1_Å": [], "band": [[0.0, 0.0], [0.1, 0.18], [0.4, 0.54], [0.9, 0.56], [1.3, 1.07], [1.7, 1.92], [2.4, 0.69], [2.7, 0.01]], "moved_with_spin": false, "rise_in_the_cell's_pressure_from_start_to_top_GPa": 1.63, "estimated_change_at_a_relaxed_volume_eV": {"barrier": -0.05}}}, {"hop": 3, "cell": 2, "between_sites_of": "Ti", "no_binding": "Beside the vacancy the guest led to an arrangement that is lower for the host's own atom too, and that gain would count as binding.", "barrier_eV": {"r²SCAN": 3.36, "PBEsol": 3.27, "RPBE": 3.07}, "end_over_start_eV": {"r²SCAN": 0.66, "PBEsol": 0.66, "RPBE": 0.53}, "substitution_energy_eV": {"r²SCAN": 1.05, "PBEsol": 0.95, "RPBE": 0.94}, "barrier_of_the_host's_own_atom_eV": {"r²SCAN": 2.2, "PBEsol": 2.25, "RPBE": 1.92}, "vacancy's_formation_energy_with_no_guest_eV": {"r²SCAN": 2.98, "PBEsol": 3.53, "RPBE": 2.64}, "log10_of_the_hop's_rate_per_s": {"100 °C": {"r²SCAN": -32.5, "PBEsol": -31.3, "RPBE": -28.6, "spread": 3.9}, "400 °C": {"r²SCAN": -12.0, "PBEsol": -11.4, "RPBE": -9.9, "spread": 2.1}}, "in_r²SCAN": {"with_no_vacancy": {"distance_from_the_site_Å": 0.1, "neighbours": {"N": {"count": 5, "shortest_Å": 2.04, "mean_Å": 2.11}, "Ti": {"count": 11, "shortest_Å": 2.7, "mean_Å": 3.14}}, "charge_e": 1.84, "volume_Å³": 12.9, "moment_μB": 0.0}, "at_the_start": {"neighbours": {"N": {"count": 5, "shortest_Å": 2.02, "mean_Å": 2.08}, "Ti": {"count": 11, "shortest_Å": 3.03, "mean_Å": 3.22}}, "charge_e": 2.14, "volume_Å³": 12.3, "moment_μB": 0.0}, "at_the_top": {"neighbours": {"N": {"count": 5, "shortest_Å": 1.96, "mean_Å": 2.18}, "Ti": {"count": 10, "shortest_Å": 2.92, "mean_Å": 3.25}}, "charge_e": 2.21, "volume_Å³": 12.5, "moment_μB": 0.0, "atoms_near": "N -0.48 1.77 0.70; N -1.50 -0.60 -1.12; N 0.95 -1.70 -0.46; N 0.41 -0.27 2.34; N 1.39 1.57 -1.54; N -2.46 -0.19 1.51; Ti 1.04 1.66 2.16; Ti -0.94 -2.63 -0.93; Ti 2.73 -1.23 0.19; Ti -2.35 1.65 0.91; N -0.96 -2.63 1.39; Ti 2.78 1.55 -0.06; Ti 0.32 3.14 -0.48; Ti -3.31 -0.74 -0.33; N 3.11 0.38 1.53; Ti -1.41 0.20 3.26"}, "moving_most_across_the_top": "the guest", "at_the_end": {"neighbours": {"N": {"count": 6, "shortest_Å": 1.99, "mean_Å": 2.11}, "Ti": {"count": 10, "shortest_Å": 2.92, "mean_Å": 3.15}}, "charge_e": 2.42, "volume_Å³": 10.4, "moment_μB": 0.0, "cell's_moment_μB": 0.6}, "jump_Å": 2.24, "neighbours_left_behind": 9, "other_atoms_that_moved_over_1_Å": [], "band": [[0.0, 0.0], [0.2, 0.54], [0.6, 1.84], [1.2, 3.33], [2.0, 1.06], [2.1, 0.8], [2.2, 0.64], [2.2, 0.54]], "moved_with_spin": false, "rise_in_the_cell's_pressure_from_start_to_top_GPa": 0.65, "estimated_change_at_a_relaxed_volume_eV": {"barrier": -0.01}}}, {"hop": 4, "cell": 2, "between_sites_of": "Ti", "barrier_eV": {"r²SCAN": 1.49, "PBEsol": 1.57, "RPBE": 1.42}, "end_over_start_eV": {"r²SCAN": -0.48, "PBEsol": -0.45, "RPBE": -0.36}, "substitution_energy_eV": {"r²SCAN": 1.26, "PBEsol": 1.11, "RPBE": 1.13}, "binding_to_the_vacancy_eV": {"r²SCAN": -0.03, "PBEsol": -0.07, "RPBE": -0.02}, "activation_over_the_host's_own_atom_eV": {"r²SCAN": 0.36, "PBEsol": 0.43, "RPBE": 0.39}, "barrier_of_the_host's_own_atom_eV": {"r²SCAN": 1.16, "PBEsol": 1.21, "RPBE": 1.05}, "vacancy's_formation_energy_with_no_guest_eV": {"r²SCAN": 2.35, "PBEsol": 2.69, "RPBE": 1.91}, "log10_of_the_hop's_rate_per_s": {"100 °C": {"r²SCAN": -7.2, "PBEsol": -8.4, "RPBE": -6.2, "spread": 2.2}, "400 °C": {"r²SCAN": 2.0, "PBEsol": 1.4, "RPBE": 2.5, "spread": 1.1}}, "in_r²SCAN": {"with_no_vacancy": {"distance_from_the_site_Å": 0.1, "neighbours": {"N": {"count": 4, "shortest_Å": 1.99, "mean_Å": 2.01}, "Ti": {"count": 10, "shortest_Å": 2.79, "mean_Å": 3.16}}, "charge_e": 1.84, "volume_Å³": 14.2, "moment_μB": 0.0}, "at_the_start": {"neighbours": {"N": {"count": 4, "shortest_Å": 1.91, "mean_Å": 1.96}, "Ti": {"count": 8, "shortest_Å": 2.86, "mean_Å": 3.12}}, "charge_e": 2.09, "volume_Å³": 13.6, "moment_μB": 0.0, "atoms_near": "N -0.64 1.78 0.30; N -0.04 -0.39 1.93; N 1.83 0.17 -0.73; N -0.52 -1.15 -1.54; Ti -0.96 1.33 2.35; Ti 1.51 -1.39 -2.09; Ti -0.76 -2.19 1.94; Ti 0.97 2.90 0.65; Ti -0.45 -3.01 -0.80; Ti -2.71 -1.45 -0.88; Ti 3.18 0.55 0.76; Ti 1.89 1.51 -2.36; N -2.06 -2.90 0.31"}, "at_the_top": {"neighbours": {"N": {"count": 4, "shortest_Å": 1.9, "mean_Å": 2.06}, "Ti": {"count": 10, "shortest_Å": 2.87, "mean_Å": 3.29}}, "charge_e": 2.02, "volume_Å³": 15.0, "moment_μB": 0.0, "cell's_moment_μB": 0.5}, "moving_most_across_the_top": "the guest", "at_the_end": {"neighbours": {"N": {"count": 5, "shortest_Å": 1.98, "mean_Å": 2.13}, "Ti": {"count": 11, "shortest_Å": 2.75, "mean_Å": 3.21}}, "charge_e": 1.92, "volume_Å³": 13.0, "moment_μB": 0.0, "cell's_moment_μB": 0.3}, "jump_Å": 2.12, "neighbours_left_behind": 5, "other_atoms_that_moved_over_1_Å": [], "band": [[0.0, 0.0], [0.0, 0.02], [0.1, -0.03], [0.1, 0.19], [0.2, 0.75], [0.7, 1.47], [1.3, 0.91], [1.7, 0.41], [1.9, -0.32], [2.1, -0.52]], "band's_warnings": ["neb_end_point"], "moved_with_spin": false, "rise_in_the_cell's_pressure_from_start_to_top_GPa": 0.42, "estimated_change_at_a_relaxed_volume_eV": {"barrier": -0.01}}}], "run_times": ["r²SCAN relaxations and elastic bands in our DFT code, for a hop into a vacancy, 4 runs (119 atoms): 20 to 43 s each on one H200.", "searches for lower electronic states, and single points in r²SCAN, PBEsol and RPBE, in our DFT code, 6 runs (119 to 120 atoms): 33 to 145 s each on one H200.", "a search for paths on the learned potential PET-MAD-S 1.6, 4 runs (119 atoms): 1,186 to 1,546 s each on 4 vCPUs (AMD EPYC).", "r²SCAN relaxations and elastic bands in our DFT code, for a hop into a vacancy, 4 runs (119 atoms): 274 to 1,016 s each on 16 vCPUs (AMD EPYC 9755, Intel Xeon, Intel Xeon 6975P-C).", "searches for lower electronic states, and single points in r²SCAN, PBEsol and RPBE, in our DFT code, 8 runs (119 to 120 atoms): 1,170 to 8,614 s each on 16 vCPUs (AMD EPYC, AMD EPYC 9755, Intel Xeon, Intel Xeon 6975P-C).", "r²SCAN relaxations in our DFT code, of a guest on the host's site, 4 runs (120 atoms): 95 to 210 s each on 8 vCPUs (AMD EPYC, Intel Xeon).", "r²SCAN relaxation of an element's crystal in our DFT code, 2 runs (1 to 2 atoms): 11 to 12 s each on 8 vCPUs (AMD EPYC).", "PBEsol relaxation of an element's crystal in our DFT code, 2 runs (1 to 2 atoms): 8 s each on 8 vCPUs (AMD EPYC).", "RPBE relaxation of an element's crystal in our DFT code, 2 runs (1 to 2 atoms): 8 to 9 s each on 8 vCPUs (AMD EPYC)."]}